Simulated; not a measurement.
{"material": "amorphous Sb₅₀Se₅₀", "family": "selector and phase-change alloys", "design": {"base": "Se", "second": "Sb", "second_percent": 50, "third": null, "third_percent": 0, "fourth": null, "fourth_percent": 0}, "nominal_atomic_percent": {"Sb": 50.0, "Se": 50.0}, "method": "One cell of this glass, which learned potentials quenched from the melt and DFT then relaxed. One cell's values scatter about the glass's. The melts were cooled under a load, which was chosen to bring six trial glasses near their measured densities. So fast a quench leaves more disorder than a real glass has, and the composition may really crystallise or unmix. VASP then calculated the cells in r²SCAN+rVV10 at one k-point, without spin. A learned potential proposes how the ions follow a strain or a field, and directions in which it slides are pinned. That can leave one cell's modulus a fifth too high. The moduli are Voigt's averages, an upper bound. Neighbours are counted within 0.4 Å of the sum of their covalent radii but not across four-membered rings, and their means are over the atoms. The mean bond length averages each kind of bond's median. The formation energy is from the elements' crystals and molecules, with no correction. The electrons' responses are plain r²SCAN's. The spectrum is of independent electrons on a finer mesh, with the empty bands raised by HSE06's shift. Tauc's line is fitted where α is 100,000 to 400,000 per cm. The index is at 1550 nm, from that spectrum alone. The index leaves out the defects' absorption, below the Tauc gap or under 0.25 eV in r²SCAN. A nearly gapless cell's index can be a fifth from the others'.", "check_against_measurements": {"summary": "Against measurements on chalcogenide films and glasses, this method's mean error, and its root-mean-square error in a change, were: density 3% low and 4% (32 cases, and 1 with no value); Young's modulus 14% low and 20% (32 cases); index 7% high and 11% (18 cases); dielectric constant κ 4% high and 24% (8 cases, and 2 with no value); Tauc gap 22% low and 29% (27 cases). Over amorphous materials of all sorts, they were 1% high and 2% for 50 bond lengths, and 1% high and 13% for 53 coordination numbers. Between like materials the Tauc gap did no better than predicting no change. There were too few cases to judge dielectric constant κ. No formation energy or thermal conductivity was compared.", "properties": {"density": {"bar": "met", "least_change_taken_as_resolved": "10%"}, "Young's modulus": {"bar": "missed, with an error in a change of 20%, against a bar of 13% and 44% for predicting no change", "least_change_taken_as_resolved": "22%"}, "refractive index": {"bar": "missed, with an error in a change of 11%, against a bar of 3.5% and 22% for predicting no change", "least_change_taken_as_resolved": "13%"}, "mean bond length": {"bar": "missed, with an error in a change of 2.7% among films, against a bar of 2% and 22% for predicting no change", "least_change_taken_as_resolved": "4%"}, "mean coordination number": {"bar": "missed, with an error in a change of 13% (15% among films), against a bar of 10% and 69% for predicting no change", "least_change_taken_as_resolved": "17%"}}, "failed": {"Tauc gap, between like materials": "an error in a change of 29%, against a bar of 9% and 24% for predicting no change"}}, "atoms_in_the_cell": {"Sb": 50, "Se": 50}, "density_g_per_cm3": 5.54, "youngs_modulus_gpa": 24.354, "mean_coordination": 2.68, "mean_bond_length_angstrom": 2.714, "formation_energy_ev_per_atom": -0.127, "bulk_modulus_gpa": 18.608, "shear_modulus_gpa": 9.499, "failures": [], "structure_from_the_learned_potential": {"cubic_cell_side_angstrom": 14.232, "positions_angstrom": {"Sb": [[1.27, 10.172, 0.136], [13.021, 3.197, 1.159], [9.114, 4.701, 0.768], [8.051, 13.617, 4.004], [0.358, 13.014, 5.732], [11.791, 5.834, 0.884], [13.282, 10.565, 1.874], [9.14, 5.132, 5.167], [13.453, 1.487, 12.369], [13.37, 5.333, 6.092], [4.242, 3.92, 3.484], [2.748, 2.815, 10.677], [4.142, 7.812, 4.956], [4.265, 13.64, 5.465], [11.01, 3.906, 6.978], [3.762, 9.713, 1.513], [0.373, 3.14, 4.616], [1.005, 9.116, 7.166], [7.149, 12.552, 9.554], [11.502, 6.176, 3.924], [9.297, 2.244, 2.228], [12.515, 14.164, 9.154], [3.281, 10.531, 4.24], [11.065, 0.855, 5.883], [9.485, 13.717, 12.85], [6.659, 9.322, 11.816], [10.402, 6.004, 8.901], [9.699, 3.302, 11.756], [0.861, 11.228, 11.72], [2.682, 2.458, 0.26], [3.065, 9.884, 10.41], [13.464, 5.143, 10.316], [9.042, 9.833, 3.012], [6.628, 3.176, 13.312], [2.729, 0.473, 7.606], [11.65, 10.211, 8.866], [6.352, 12.593, 0.092], [2.978, 6.078, 8.653], [0.592, 7.26, 2.473], [5.847, 2.702, 6.749], [8.056, 4.557, 9.689], [9.025, 7.513, 6.818], [6.128, 7.061, 0.578], [2.706, 13.337, 12.389], [13.001, 13.389, 2.377], [6.638, 7.15, 8.451], [11.358, 10.915, 14.005], [2.57, 6.301, 12.513], [10.205, 7.985, 11.772], [6.508, 10.591, 6.08]], "Se": [[11.506, 5.77, 12.313], [4.509, 1.405, 9.257], [5.272, 5.345, 7.094], [13.712, 11.804, 8.669], [12.022, 13.464, 11.861], [1.236, 7.462, 10.551], [0.952, 4.635, 2.37], [3.156, 7.164, 2.075], [12.127, 12.656, 4.785], [11.227, 8.813, 4.112], [4.336, 5.167, 10.799], [9.039, 11.451, 5.146], [10.315, 8.576, 0.116], [10.859, 1.628, 0.195], [12.389, 9.305, 11.195], [13.523, 1.249, 6.731], [6.294, 12.173, 2.736], [4.738, 8.832, 7.384], [4.957, 4.697, 0.394], [12.798, 8.302, 7.446], [0.699, 10.267, 4.794], [6.583, 3.027, 4.231], [1.04, 0.258, 14.176], [1.741, 6.965, 5.889], [1.311, 4.007, 8.6], [4.107, 8.746, 12.539], [0.563, 4.277, 12.424], [8.16, 2.608, 7.964], [1.181, 13.834, 3.442], [10.245, 13.656, 7.904], [7.393, 6.752, 12.575], [2.9, 3.451, 5.688], [7.117, 1.416, 0.886], [11.913, 2.909, 3.491], [8.435, 1.049, 11.113], [0.242, 7.771, 14.105], [8.985, 11.622, 11.163], [4.523, 1.581, 12.748], [6.752, 14.059, 6.315], [7.124, 10.083, 0.015], [10.168, 12.157, 1.783], [3.781, 12.579, 0.531], [11.901, 2.788, 10.248], [0.859, 0.692, 10.482], [7.046, 8.525, 4.587], [7.829, 10.337, 8.348], [7.928, 6.391, 2.334], [3.71, 1.606, 2.414], [3.566, 12.212, 7.564], [5.166, 11.779, 11.176]]}}, "structure_relaxed_by_dft": {"cubic_cell_side_angstrom": 14.436, "positions_angstrom": {"Sb": [[1.685, 10.182, 0.208], [13.11, 3.16, 1.101], [9.233, 5.006, 0.616], [8.083, 13.712, 3.93], [0.302, 13.254, 5.766], [11.976, 5.931, 0.991], [13.781, 10.55, 1.91], [9.067, 5.257, 5.193], [13.709, 1.463, 12.543], [13.294, 5.448, 6.167], [4.473, 3.918, 3.592], [2.617, 2.883, 10.8], [4.304, 7.767, 5.484], [4.301, 13.878, 5.555], [10.913, 3.775, 6.865], [4.094, 9.5, 2.012], [0.295, 3.384, 4.632], [0.961, 9.388, 7.346], [7.494, 12.756, 9.726], [11.515, 6.26, 3.983], [9.279, 2.538, 2.137], [12.482, 14.434, 9.077], [3.694, 10.491, 4.66], [11.09, 1.019, 5.719], [9.803, 13.857, 13.029], [6.729, 9.593, 11.911], [10.526, 6.177, 9.061], [9.956, 3.346, 11.969], [0.738, 11.279, 12.007], [2.774, 2.453, 0.304], [2.843, 9.939, 10.647], [13.369, 5.267, 10.514], [9.366, 9.675, 2.619], [6.433, 3.318, 13.432], [2.745, 0.573, 7.745], [11.761, 10.561, 8.735], [6.256, 12.762, 0.009], [3.031, 6.102, 8.76], [0.599, 7.274, 2.55], [5.942, 2.749, 7.007], [8.232, 4.601, 9.978], [9.091, 7.636, 6.901], [6.109, 7.305, 0.403], [2.64, 13.416, 12.452], [13.258, 13.35, 2.424], [6.843, 7.208, 8.721], [11.75, 10.785, 14.294], [2.626, 6.349, 12.626], [10.274, 8.015, 11.34], [6.809, 10.827, 6.221]], "Se": [[11.726, 6.119, 12.489], [4.482, 1.478, 9.425], [5.489, 5.359, 7.358], [13.806, 12.157, 8.659], [12.316, 13.646, 12.208], [1.372, 7.665, 10.581], [0.937, 4.617, 2.342], [3.183, 7.117, 2.563], [12.429, 12.606, 4.819], [11.323, 8.87, 4.187], [4.348, 5.126, 10.982], [9.104, 11.595, 5.027], [10.46, 8.595, 0.344], [10.974, 1.619, 0.359], [12.52, 9.355, 10.933], [13.494, 1.242, 6.795], [6.153, 12.503, 2.71], [4.846, 8.79, 7.904], [4.78, 4.91, 0.27], [12.907, 8.762, 7.212], [1.082, 10.433, 4.894], [6.717, 2.875, 4.465], [1.123, 0.271, 14.279], [1.689, 7.114, 6.336], [1.364, 4.014, 8.729], [4.264, 8.865, 12.681], [0.553, 4.491, 12.596], [8.313, 2.693, 8.19], [1.099, 14.181, 3.469], [10.261, 13.971, 7.806], [7.508, 6.918, 12.703], [3.049, 3.702, 5.726], [7.11, 1.722, 0.953], [12.2, 2.99, 3.57], [8.85, 1.068, 11.27], [0.408, 7.803, 14.427], [9.358, 11.833, 11.296], [4.551, 1.502, 12.985], [6.824, 14.183, 6.274], [7.255, 10.317, 14.362], [10.418, 12.022, 1.832], [3.696, 12.558, 0.379], [12.085, 2.943, 10.405], [0.764, 0.732, 10.516], [6.99, 8.63, 4.892], [8.071, 10.463, 8.531], [7.888, 6.53, 2.234], [3.805, 1.612, 2.478], [3.611, 12.538, 7.675], [5.507, 12.082, 11.354]]}}, "run_times": ["melt and quench on a learned NEP in LAMMPS, and an anneal on PET-MAD-S 1.6, 6 runs (100 atoms): 675 to 1,226 s each on 4 vCPUs (AMD EPYC, Intel Xeon).", "r²SCAN+rVV10 relaxation in VASP, 5 runs (100 atoms): 433 to 1,209 s each on 16 vCPUs (AMD EPYC, Intel Xeon).", "r²SCAN response to a field in VASP, 2 runs (100 atoms): 1,464 to 2,997 s each on 16 vCPUs (AMD EPYC, Intel Xeon).", "r²SCAN+rVV10 force constants in VASP, 2 runs (100 atoms): 423 to 739 s each on 16 vCPUs (AMD EPYC, Intel Xeon).", "r²SCAN+rVV10 elastic constants in VASP, 5 runs (100 atoms): 713 to 1,429 s each on 16 vCPUs (AMD EPYC, Intel Xeon).", "HSE06 levels in VASP, 3 runs (100 atoms): 148 to 236 s each on 16 vCPUs (AMD EPYC, Intel Xeon).", "r²SCAN optical spectrum in VASP, 3 runs (100 atoms): 549 to 749 s each on 16 vCPUs (AMD EPYC, Intel Xeon).", "r²SCAN response to a field in VASP, with no result: 5,948 s on 16 vCPUs (AMD EPYC)."]}